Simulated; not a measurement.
{"formula": "FrNaHgF6", "space_group": "P312", "property": "electric field gradients and quadrupole couplings", "method": {"name": "r²SCAN", "program": "dft", "known_error": "These runs use the DFT code's usual PAW data, as the ground state did."}, "notes": ["The gradients are for atoms at rest. Vzz is the tensor's principal value of largest size. A coupling is the size of eQVzz/h, for the isotope's tabulated quadrupole moment Q (Stone, IAEA, INDC(NDS)-0833, 2021).", "Spin–orbit coupling is left out, which can move the gradients at and beside Hg. In our tests it moved some heavy elements' by next to nothing, and Bi's in Bi₂Se₃ by over half.", "We haven't compared a gradient at Fr and Hg with measurement, so the known error doesn't cover it.", "The gradients are those of the magnetic state, whose order, uneven filling of the orbitals or slight distortion can give a site a gradient or an asymmetry that the structure's symmetry forbids. Where it makes a site's atoms differ, the largest is given. An NQR line leaves out the hyperfine field of that order, which would split it.", "The remaining notes are on the crystal's structure and ground state.", "Nearly all the compounds of Fr from which the hull is built are copies of like elements' compounds, so a missing competing phase is likelier than usual.", "The gap of a halide in r²SCAN is typically 25 to 35% too narrow, by our tests.", "With spin–orbit coupling a gap in r²SCAN is usually too narrow, so it needn't be nearer the real one than the gap without.", "r²SCAN can choose the wrong magnetic order, or give one to a crystal that really has none."], "values": {"sites": {"Fr": {"Vzz_1e21_V_per_m2": -18.5, "asymmetry": 0.0}, "Na": {"Vzz_1e21_V_per_m2": 0.56, "asymmetry": 0.0, "isotope": "23Na", "quadrupole_coupling_size_MHz": 1.41, "highest_NQR_line_MHz": 0.705}, "Hg": {"Vzz_1e21_V_per_m2": 1.55, "asymmetry": 0.0, "Vzz_axis": "along c", "isotope": "201Hg", "quadrupole_coupling_size_MHz": 14.5, "highest_NQR_line_MHz": 7.26}, "F": {"Vzz_1e21_V_per_m2": 20.5, "asymmetry": 0.06}}}, "structure": {"cell": {"a": 5.871, "c": 6.554}, "sites": [["Fr", "1a", 0, 0, 0], ["Na", "1d", "1/3", "2/3", 0.5], ["Hg", "1f", "2/3", "1/3", 0.5], ["F", "6l", 0.3879, 0.0288, 0.6792]], "relaxed_in": "r²SCAN", "starting_structure": "a guess, made by putting other elements into another crystal's structure, with its cell estimated from like compounds, by learned potentials and a fit to DFT's volumes"}, "ground_state": {"method": "r²SCAN", "program": "dft", "energy_above_hull_meV_per_atom": 22, "magnetic_order": "antiferromagnetic"}, "run_times": {"this_property": ["r²SCAN single point with electric field gradients (18 atoms, 147 k-points, spin-polarised): 59 s on 4 vCPUs (Intel Xeon)."]}}